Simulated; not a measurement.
{"formula": "Na3Dy2SbTe6", "space_group": "C2/m", "property": "relaxed structure and formation energy", "method": {"name": "r²SCAN+rVV10", "program": "our DFT code"}, "notes": ["A learned potential took the relaxation's first steps, and DFT finished it. No distortion of lower symmetry was looked for, except any that an order of spins or orbitals brings, so the crystal may be unstable against one.", "The values with spin–orbit coupling rest on a further run, with no atom moved. All the others leave it out. In our tests on six compounds, our DFT code and VASP differed by 0.01 eV per atom on average in the coupling's effect on the formation energy.", "The hull is built from a list of measured and predicted phases of these elements, in the same method. Most of those were relaxed by a learned potential and then loosely by DFT, which in a few left the potential's cell as it was.", "A label such as Na1 counts that element's sites, in the structure's order.", "The formation energy is relative to bcc Na, hcp Dy (taken without spin, though weak 5d moments would lower that metal by about 20 meV per atom in r²SCAN with 4f frozen), rhombohedral Sb and trigonal Te.", "Our list of phases has no other structure of this formula, so none was compared.", "Dy is calculated as trivalent, with its 4f electrons held in the core, so their moment and levels are left out. Its PAW file is pslibrary's, regenerated with an added f projector that was set by agreement with VASP.", "Holding 4f in the core leaves false steps in formation energy from one lanthanide to the next. The energy above the hull mostly cancels these steps. A frozen 4f shell overstates the lanthanides' contraction. In our r²SCAN tests against measured cells, insulators' volumes were typically 2% too large with Pr or Nd and 1 to 2% too small with Dy to Tm, against 0.5% too large with Y, La or Lu.", "The gap in r²SCAN+rVV10 is typically 20 to 30% too narrow, by our tests.", "With spin–orbit coupling a gap in r²SCAN+rVV10 is usually too narrow, so it needn't be nearer the real one than the gap without.", "Its values with spin–orbit coupling are our DFT code's without it, plus the changes that VASP finds in r²SCAN, since our DFT code can't add it with our PAW files that hold 4f electrons in the core."], "values": {"formation_energy_eV_per_atom": -1.219, "energy_above_hull_meV_per_atom": 4, "band_gap_eV": 1.98, "gap_is_direct": false, "least_direct_gap_eV": 2.1, "density_g_per_cm3": 5.71, "volume_Å3_per_atom": 31.05, "magnetic_order_without_4f_moments": "none", "formation_energy_with_spin_orbit_eV_per_atom": -1.204, "band_gap_with_spin_orbit_eV": 1.87, "least_direct_gap_with_spin_orbit_eV": 1.93, "dimensions_of_bonding": 3, "is_polar": false, "nearest_neighbours_Å": {"Sb–Te": 3.06, "Dy–Te": 3.08, "Na–Te": 3.19}, "neighbours": {"Na1": "6 Te (4 at 3.21 and 2 at 3.23 Å) [NaTe₆ octahedron, angles 86 to 94°]", "Na2": "6 Te (2 at 3.19, 2 at 3.21 and 2 at 3.25 Å) [NaTe₆ octahedron, angles 86 to 95°]", "Dy": "6 Te at 3.08 Å [DyTe₆ octahedron]", "Sb": "6 Te (2 at 3.06 and 4 at 3.07 Å) [SbTe₆ octahedron]", "Te1": "1 Sb at 3.06 Å, 2 Dy at 3.08 Å and 3 Na (2 at 3.19 and 1 at 3.23 Å)", "Te2": "1 Sb at 3.07 Å, 2 Dy at 3.08 Å and 3 Na (2 at 3.21 and 1 at 3.25 Å)"}, "lowest_mixture_of_other_formulas": [{"formula": "NaDyTe2", "space_group": "R-3m", "share_of_atoms": 0.667, "formation_energy_eV_per_atom": -1.569, "structure_is_by_analogy": true}, {"formula": "NaSbTe2", "space_group": "R-3m", "share_of_atoms": 0.333, "formation_energy_eV_per_atom": -0.532, "structure_is_from": "the Materials Project"}], "energy_above_that_mixture_meV_per_atom": 4}, "structure": {"cell": {"a": 7.621, "b": 13.198, "c": 7.831, "beta": 108.9}, "sites": [["Na", "2a", 0, 0, 0], ["Na", "4g", 0, 0.3364, 0], ["Dy", "4h", 0, 0.167, 0.5], ["Sb", "2d", 0, 0.5, 0.5], ["Te", "4i", 0.2454, 0, 0.7327], ["Te", "8j", 0.244, 0.3342, 0.7344]], "relaxed_in": "r²SCAN+rVV10", "before_relaxation": {"source": "a calculated one from the Alexandria database", "space_group": "C2/m", "cell": {"a": 7.695, "b": 13.329, "c": 7.974, "beta": 108.76}, "sites": [["Na", "2a", 0, 0, 0], ["Na", "4g", 0, 0.3372, 0], ["Dy", "4h", 0, 0.1671, 0.5], ["Sb", "2d", 0, 0.5, 0.5], ["Te", "4i", 0.2442, 0, 0.729], ["Te", "8j", 0.243, 0.3341, 0.731]]}}, "notes_on_the_results": {"notes": ["Through its 6 Te, each Na shares edges with 6 Na, 4 Dy and 2 Sb, and corners with 4 Dy and 2 Sb. Through its 6 Te, Dy shares edges with 6 Na, 3 Dy and 3 Sb, and corners with 6 Na. Through its 6 Te, Sb shares edges with 6 Na and 6 Dy, and corners with 6 Na.", "No moments survive from a start with parallel spins.", "The band gap is indirect, from a point near k = (0.2, 0.23, 0.14) to the zone-boundary point k = (0, 1, 0). The least direct gap lies at a point near k = (0.25, 0, 0.33). Here k is in the reciprocal axes of the conventional cell.", "In VASP's r²SCAN, the gap with spin–orbit coupling is 1.90 eV, against 2.02 eV without it. Its band edges weren't searched for again with spin–orbit coupling, so its gap with that may be too wide."], "on_the_method": {"known_error": "On compounds with a large volume per atom in our tests, it missed measured formation enthalpies by 0.06 eV per atom and volumes by 1.7% on average. Its competing phases and elements may have used any of our builds. Put on one zero, their energies agreed within 0.13 meV per atom in nine of ten, but about one magnetic run in fifty ended in another state."}}, "run_times": {"relaxation_and_ground_state": ["The learned potential PET-OMat, first guess at the structure, which DFT may not use (12 atoms): 7 s on 4 vCPUs (AMD EPYC).", "Our DFT code, r²SCAN+rVV10 single point (12 atoms, 3×3×3 k-mesh, spin-polarised): 41 s on 4 vCPUs (Intel Xeon).", "Our DFT code, r²SCAN+rVV10 single point (12 atoms, 96 k-points): 11 s on 16 vCPUs (Intel Xeon).", "Our DFT code, r²SCAN+rVV10 relaxation (12 atoms, 3×3×3 k-mesh, 5 steps): 6 s on 16 vCPUs (AMD EPYC).", "Our DFT code, r²SCAN+rVV10 single point with band energies, 3 runs (12 atoms, 3×3×3 k-mesh): from 4 s (bands at 30 k-points) to 17 s (bands at 73 k-points) on 16 vCPUs, summing to 34 s.", "Our DFT code, r²SCAN+rVV10 single point with band energies (12 atoms, 3×3×3 k-mesh, bands at 15 k-points): 29 s on 4 vCPUs (Intel Xeon)."]}}